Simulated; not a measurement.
{"material": "amorphous SiO₂/largely crystalline HfO₂ with an oxide layer of 75% V and 25% Sr", "family": "dipole layers between amorphous silica and largely crystalline hafnia", "design": {"dopant": "V", "codopant": "Sr", "share": 25}, "added_cations_1e14_per_cm2": {"Sr": 1.81, "V": 5.44}, "method": "Learned potentials made this structure. NEP89 quenched the two films, and PET-MAD relaxed them, and then, with every mass set to 25 u, melted the middle of the stack at 5000 K, held it at 3200 K for 4.5 ps, cooled it to 1400 K in 9 ps and then to 100 K, and relaxed it. r²SCAN at 500 eV (PAW, Γ point, dipole correction) then relaxed it for up to 12 steps, towards 0.12 eV/Å. Atoms tagged 0 stayed where the potentials put them, and those tagged 2 moved as one body. The undoped stacks' and crystalline oxides' values were calculated beforehand in the DFT code, with the same PAW files. A threshold shift is the vacuum step of a blank, which is the same stack with a layer of HfO₂, less this stack's.", "check_against_measurements": "This method missed its check: for six elements, differences between mean shifts were 0.32 V off, where 0.25 was allowed and predicting no change gives 0.44. That supports a large change's direction, and not its size. The other quantities are unchecked. Measured with Sr alone, in other stacks: the most negative of five caps of unknown dose (Kirsch et al., Applied Physics Letters, 2008), whose shifts were 0.25 to 0.6 V in size (Sivasubramani et al., VLSI Symposium 2007). No measured shift was compared for V.", "limits": "There is no silicon channel, gate metal or fixed charge, and the layer was put at the interface by hand. The potentials have no explicit long-range electrostatics. PET-MAD's energies favour large dipoles more than r²SCAN's do, so it probably exaggerates differences between layers. The slab's free faces can set its gap. The melt's height is fixed by an assumed volume for each oxide, which the added thickness mostly repeats.", "note": "This is one small glass. Its step scatters from glass to glass by 0.6 to 1.2 V, depending on the layer, so only the mean of many is a prediction. A state's shares are as the DFT code divides it among the atoms, and another division would give other shares.", "zero_of_the_shifts": "The blank only adds HfO₂ to HfO₂, which should shift nothing, yet its vacuum step lies 0.26 ± 0.05 V from that of the stack with no layer, for an unknown cause. So the zero of these shifts is unsure by about that much, and those from the blank were mostly more negative than the measured ones.", "threshold_shift_of_all_cells_V": {"mean": -0.378, "standard_error": 0.071, "cells": 126, "mean_from_the_stack_with_no_layer": -0.111}, "r2SCAN": {"vacuum_step_hafnia_less_silica_eV": -1.006, "slab_gap_eV": 2.107, "highest_filled_state_shares": {"O": 0.94, "Si": 0.05, "Hf": 0.0, "V": 0.0, "Sr": 0.01}, "lowest_empty_state_shares": {"O": 0.24, "Si": 0.0, "Hf": 0.04, "V": 0.72, "Sr": 0.0}, "threshold_shift_V": -0.683, "largest_force_left_eV_per_angstrom": 0.491, "dopants": {"Sr": {"effective_coordination_number": 4.97, "oxygen_bond_angstrom": 2.564, "share_of_its_oxygens_on_Si": 0.45, "share_of_its_oxygens_on_Hf": 0.36}, "V": {"effective_coordination_number": 4.1, "oxygen_bond_angstrom": 1.748, "share_of_its_oxygens_on_Si": 0.08, "share_of_its_oxygens_on_Hf": 0.67}}, "Si_O_Si_bridges": 46, "oxygens_on_one_Si": 4, "O_O_bonds": 0}, "structure_from_the_learned_potentials": {"cell_angstrom": [10.5, 10.5, 30.0], "elements": "O O O O O O O O O Si O O Si Si O Si Si Si O O O O O O O Si O O O O O Si O O O O O O O O O O Si Si Si O Si O O O Si O O O Si Si O O Si Si Si O Si O Si Si O O Si O Si Si O Hf O O O O O O O Hf Hf O O O Hf Hf O Hf O O O Hf Hf O Hf O O O Hf O O O O O O Hf O O O O Hf O O Hf O Hf Hf O O O O Hf O Hf O O O O O Hf O Hf Hf O Hf Hf O Hf O Hf O O O V O O V O O O O O O O O O O O O Sr V V O O V Sr V", "tags": "1001000100101011101011011101100011011110001100100000001011101111101100002221211212211121211222111111121212112122211111221221121112222212212221221111111111111111111111111", "positions_angstrom": [[2.39, 2.634, 10.296], [7.977, 2.748, 6.976], [0.426, 9.484, 7.558], [0.198, 9.651, 12.298], [2.584, 2.646, 5.848], [4.185, 0.449, 6.309], [9.515, 9.741, 5.371], [1.591, 5.853, 9.947], [2.039, 4.202, 7.875], [7.746, 1.691, 8.171], [1.294, 1.548, 12.836], [6.371, 1.012, 7.714], [2.519, 1.186, 9.583], [0.568, 9.525, 5.932], [5.659, 2.057, 14.606], [5.28, 5.018, 9.824], [1.604, 5.961, 11.556], [9.56, 9.828, 8.346], [6.315, 10.062, 10.386], [1.297, 8.131, 5.434], [8.622, 6.125, 10.209], [4.041, 0.644, 9.785], [8.597, 4.931, 5.734], [8.717, 8.079, 11.976], [7.49, 1.933, 9.798], [3.259, 3.393, 11.414], [0.085, 3.268, 6.346], [7.92, 5.791, 12.701], [6.208, 3.93, 12.815], [8.351, 9.051, 7.59], [9.152, 0.88, 8.176], [5.559, 10.349, 6.967], [3.881, 2.609, 12.706], [0.052, 6.091, 12.052], [2.138, 6.81, 7.61], [1.468, 0.281, 10.394], [9.608, 9.329, 9.857], [6.239, 1.422, 12.193], [2.365, 4.6, 12.062], [9.245, 4.48, 8.318], [2.243, 1.184, 8.001], [7.773, 6.522, 7.685], [8.996, 6.494, 11.738], [3.495, 8.494, 11.982], [9.147, 3.828, 6.81], [1.614, 5.299, 5.552], [5.462, 2.55, 13.082], [8.038, 7.598, 5.349], [1.598, 0.23, 5.599], [6.657, 4.666, 8.945], [1.607, 3.85, 6.356], [4.051, 5.562, 8.868], [10.165, 6.702, 6.714], [6.602, 9.758, 5.828], [7.097, 0.852, 10.944], [1.216, 6.734, 6.275], [2.766, 9.846, 12.427], [5.758, 5.94, 11.108], [4.873, 9.757, 9.709], [2.69, 1.112, 6.431], [6.31, 5.531, 12.627], [2.495, 7.212, 12.071], [9.382, 9.445, 11.439], [4.064, 8.585, 10.457], [1.428, 0.203, 12.06], [8.066, 5.465, 8.866], [4.613, 3.744, 10.561], [8.361, 0.192, 11.757], [8.619, 6.443, 6.313], [5.19, 9.317, 8.199], [2.451, 5.576, 8.623], [8.099, 9.102, 5.979], [5.603, 3.832, 22.834], [4.134, 7.333, 24.221], [2.838, 2.086, 24.596], [6.959, 5.562, 20.984], [5.28, 9.082, 24.647], [4.91, 4.692, 17.671], [9.595, 2.226, 20.436], [8.133, 3.834, 22.644], [3.649, 8.988, 15.169], [6.72, 5.582, 23.125], [1.469, 2.086, 23.121], [1.929, 2.063, 20.995], [2.249, 0.688, 18.903], [6.23, 8.41, 15.236], [1.47, 9.084, 23.119], [0.332, 5.622, 19.025], [0.031, 2.082, 24.648], [3.029, 0.103, 20.575], [4.559, 9.61, 17.663], [2.839, 9.087, 24.594], [2.837, 5.588, 24.595], [4.133, 0.332, 24.224], [8.338, 3.826, 20.476], [4.551, 3.166, 19.939], [2.824, 3.951, 20.608], [9.371, 9.537, 16.873], [9.418, 0.741, 14.858], [3.756, 6.554, 18.593], [5.81, 9.319, 19.224], [2.883, 7.334, 22.637], [9.382, 7.111, 18.559], [5.278, 5.582, 24.647], [3.093, 0.94, 16.1], [8.088, 5.585, 24.6], [7.041, 2.065, 20.957], [5.253, 3.21, 16.307], [0.353, 3.835, 22.835], [7.007, 9.091, 20.999], [0.354, 7.335, 22.834], [0.032, 9.084, 24.647], [9.384, 7.334, 24.227], [9.456, 8.9, 20.4], [9.473, 5.537, 20.578], [5.548, 5.546, 19.383], [0.457, 1.659, 16.979], [0.012, 8.838, 18.492], [4.132, 3.832, 24.225], [8.134, 0.334, 22.642], [1.773, 9.098, 21.026], [8.09, 2.086, 24.602], [8.135, 7.333, 22.642], [0.722, 1.916, 19.067], [1.6, 5.587, 20.932], [6.721, 2.084, 23.127], [4.194, 8.833, 20.351], [5.5, 1.913, 17.78], [4.156, 5.596, 20.826], [2.883, 0.334, 22.638], [5.605, 0.334, 22.835], [9.386, 0.333, 24.225], [0.355, 0.334, 22.831], [1.469, 5.586, 23.121], [2.872, 7.295, 20.427], [5.28, 2.083, 24.651], [6.721, 9.084, 23.124], [8.53, 0.278, 20.482], [5.607, 7.333, 22.833], [9.383, 3.833, 24.228], [8.089, 9.086, 24.599], [8.233, 7.282, 20.405], [2.881, 3.834, 22.64], [0.031, 5.584, 24.649], [10.036, 0.272, 19.028], [9.577, 0.699, 16.489], [9.388, 4.128, 18.347], [6.854, 3.776, 19.124], [3.162, 9.876, 16.629], [3.912, 6.641, 15.81], [4.952, 0.682, 20.095], [3.446, 3.993, 15.919], [9.673, 3.787, 15.641], [6.545, 7.347, 19.097], [1.314, 7.394, 19.157], [7.076, 4.134, 16.241], [5.486, 6.182, 13.833], [1.653, 9.247, 17.188], [1.668, 5.668, 17.181], [7.213, 0.274, 19.011], [4.806, 8.424, 12.941], [1.558, 2.629, 14.876], [5.811, 2.1, 19.469], [8.595, 3.558, 16.815], [8.254, 1.811, 16.975], [1.521, 3.828, 19.056], [3.338, 5.6, 16.984], [7.171, 10.43, 14.19], [4.871, 7.772, 14.626]]}, "structure_after_r2SCAN": {"cell_angstrom": [10.5, 10.5, 30.0], "elements": "O O O O O O O O O Si O O Si Si O Si Si Si O O O O O O O Si O O O O O Si O O O O O O O O O O Si Si Si O Si O O O Si O O O Si Si O O Si Si Si O Si O Si Si O O Si O Si Si O Hf O O O O O O O Hf Hf O O O Hf Hf O Hf O O O Hf Hf O Hf O O O Hf O O O O O O Hf O O O O Hf O O Hf O Hf Hf O O O O Hf O Hf O O O O O Hf O Hf Hf O Hf Hf O Hf O Hf O O O V O O V O O O O O O O O O O O O Sr V V O O V Sr V", "tags": "1001000100101011101011011101100011011110001100100000001011101111101100002221211212211121211222111111121212112122211111221221121112222212212221221111111111111111111111111", "positions_angstrom": [[2.365, 2.605, 10.281], [7.977, 2.748, 6.976], [0.426, 9.484, 7.558], [0.242, 9.522, 12.246], [2.584, 2.646, 5.848], [4.185, 0.449, 6.309], [9.515, 9.741, 5.371], [1.609, 5.876, 9.952], [2.039, 4.202, 7.875], [7.746, 1.691, 8.171], [1.218, 1.451, 12.853], [6.371, 1.012, 7.714], [2.525, 1.155, 9.582], [0.568, 9.525, 5.932], [5.544, 1.678, 14.48], [5.275, 4.982, 9.812], [1.639, 5.96, 11.562], [9.56, 9.828, 8.346], [6.38, 10.037, 10.324], [1.297, 8.131, 5.434], [8.634, 6.115, 10.206], [4.049, 0.617, 9.793], [8.597, 4.931, 5.734], [8.688, 8.029, 11.983], [7.517, 1.944, 9.791], [3.261, 3.359, 11.379], [0.085, 3.268, 6.346], [7.943, 5.669, 12.674], [6.179, 3.806, 12.894], [8.351, 9.051, 7.59], [9.152, 0.88, 8.176], [5.559, 10.349, 6.967], [3.868, 2.507, 12.619], [0.078, 6.088, 12.045], [2.138, 6.81, 7.61], [1.486, 0.236, 10.388], [9.604, 9.278, 9.842], [6.243, 1.354, 12.11], [2.4, 4.586, 12.026], [9.245, 4.48, 8.318], [2.243, 1.184, 8.001], [7.773, 6.522, 7.685], [9.006, 6.444, 11.742], [3.556, 8.476, 12.054], [9.147, 3.828, 6.81], [1.614, 5.299, 5.552], [5.428, 2.405, 13.046], [8.038, 7.598, 5.349], [1.598, 0.23, 5.599], [6.657, 4.666, 8.945], [1.607, 3.85, 6.356], [4.051, 5.562, 8.868], [10.165, 6.702, 6.714], [6.602, 9.758, 5.828], [7.154, 0.822, 10.904], [1.216, 6.734, 6.275], [2.798, 9.832, 12.442], [5.762, 5.84, 11.131], [4.904, 9.743, 9.721], [2.69, 1.112, 6.431], [6.331, 5.394, 12.626], [2.552, 7.188, 12.105], [9.393, 9.379, 11.429], [4.161, 8.573, 10.538], [1.43, 0.128, 12.052], [8.066, 5.465, 8.866], [4.608, 3.685, 10.503], [8.403, 0.152, 11.724], [8.619, 6.443, 6.313], [5.19, 9.317, 8.199], [2.451, 5.576, 8.623], [8.099, 9.102, 5.979], [5.613, 3.006, 22.674], [4.143, 6.507, 24.061], [2.847, 1.26, 24.436], [6.927, 4.772, 20.814], [5.29, 8.257, 24.487], [4.447, 3.743, 17.749], [9.577, 1.445, 20.253], [8.142, 3.008, 22.484], [3.515, 8.723, 15.228], [6.729, 4.757, 22.965], [1.479, 1.26, 22.961], [1.874, 1.229, 20.828], [2.379, 0.001, 18.708], [6.084, 8.112, 15.454], [1.48, 8.259, 22.959], [0.271, 4.823, 18.916], [0.041, 1.257, 24.488], [3.07, -0.69, 20.424], [4.403, 8.945, 17.673], [2.848, 8.262, 24.434], [2.846, 4.763, 24.435], [4.143, -0.493, 24.064], [8.295, 3.027, 20.31], [4.481, 2.16, 19.984], [2.792, 3.12, 20.428], [9.35, 8.795, 16.771], [9.266, -0.023, 14.705], [3.806, 5.917, 18.419], [5.822, 8.482, 19.116], [2.893, 6.509, 22.477], [9.347, 6.295, 18.412], [5.288, 4.756, 24.487], [3.292, 0.721, 16.268], [8.097, 4.76, 24.44], [7.084, 1.221, 20.813], [4.801, 2.304, 16.284], [0.363, 3.009, 22.675], [6.998, 8.24, 20.847], [0.364, 6.509, 22.674], [0.041, 8.258, 24.487], [9.394, 6.508, 24.067], [9.441, 8.074, 20.252], [9.458, 4.738, 20.476], [5.514, 4.744, 19.194], [0.364, 0.924, 16.84], [-0.025, 8.034, 18.37], [4.142, 3.006, 24.065], [8.143, -0.492, 22.482], [1.779, 8.309, 20.832], [8.099, 1.26, 24.442], [8.144, 6.507, 22.482], [0.718, 1.11, 18.916], [1.592, 4.78, 20.773], [6.73, 1.259, 22.967], [4.204, 7.99, 20.259], [5.508, 1.072, 17.753], [4.13, 4.744, 20.606], [2.893, -0.491, 22.478], [5.615, -0.491, 22.674], [9.396, -0.493, 24.065], [0.364, -0.492, 22.67], [1.478, 4.76, 22.961], [2.857, 6.502, 20.264], [5.29, 1.257, 24.491], [6.731, 8.258, 22.964], [8.543, -0.515, 20.34], [5.617, 6.507, 22.673], [9.393, 3.008, 24.068], [8.098, 8.261, 24.439], [8.208, 6.463, 20.252], [2.89, 3.009, 22.48], [0.04, 4.759, 24.489], [10.116, -0.552, 18.969], [9.482, -0.055, 16.328], [9.217, 3.369, 18.257], [6.725, 2.968, 19.042], [3.082, 9.517, 16.754], [3.863, 6.251, 15.779], [5.024, -0.25, 20.04], [3.409, 3.592, 15.58], [9.319, 3.118, 15.547], [6.552, 6.522, 18.907], [1.288, 6.585, 18.994], [6.738, 3.296, 16.343], [5.515, 6.104, 13.798], [1.61, 8.686, 17.128], [1.635, 4.952, 17.026], [7.253, -0.605, 18.863], [4.815, 8.403, 13.084], [1.28, 2.384, 14.968], [5.786, 1.244, 19.399], [8.304, 2.797, 16.766], [8.142, 1.016, 16.852], [1.44, 3.039, 18.892], [3.295, 5.011, 16.829], [6.902, 10.029, 14.004], [4.776, 7.499, 14.731]]}, "run_times": ["melt and quench of 2 cells with the learned potential PET-MAD, 64 runs (169 atoms): 2,301 to 7,429 s each on 4 vCPUs (AMD EPYC, Intel Xeon).", "r²SCAN relaxation, 128 runs (169 atoms): 111 to 795 s each on 16 vCPUs (AMD EPYC, Intel Xeon).", "HSE06 single point, 4 runs (169 atoms): 723 to 1,147 s each on 16 vCPUs (AMD EPYC, Intel Xeon)."]}